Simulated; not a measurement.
{"formula": "Ir5ZnGa4", "space_group": "P4/mmm", "property": "Mössbauer parameters", "of": {"nucleus": "193Ir"}, "method": {"name": "r²SCAN", "program": "dft", "known_error": "These runs use's own PAW data, which differ from the ground state's."}, "notes": ["Spin–orbit coupling is left out, which can move the gradients at and beside Ir. In our tests it moved some heavy elements' by next to nothing, and Bi's in Bi₂Se₃ by over half."], "caution": "Some of these results are doubtful; see the notes after them.", "structure": {"cell": {"a": 3.02, "c": 15.078}, "sites": [["Ir", "1a", 0, 0, 0], ["Ir", "2g", 0, 0, 0.1996], ["Ir", "2g", 0, 0, 0.3979], ["Zn", "1d", 0.5, 0.5, 0.5], ["Ga", "2h", 0.5, 0.5, 0.1011], ["Ga", "2h", 0.5, 0.5, 0.3042]], "relaxed_in": "r²SCAN", "starting_structure": "a calculated one from the Alexandria database"}, "values": {"sites": {"Ir1": {"isomer_shift_mm_per_s": -1.26, "quadrupole_splitting_mm_per_s": -0.3, "Vzz_1e21_V_per_m2": -1.96, "asymmetry": 0, "Vzz_axis": "along c"}, "Ir2": {"isomer_shift_mm_per_s": -1.25, "quadrupole_splitting_mm_per_s": -0.35, "Vzz_1e21_V_per_m2": -2.24, "asymmetry": 0, "Vzz_axis": "along c"}, "Ir3": {"isomer_shift_mm_per_s": -1.22, "quadrupole_splitting_mm_per_s": 0.3, "Vzz_1e21_V_per_m2": 1.93, "asymmetry": 0, "Vzz_axis": "along c"}}, "mean_isomer_shift_mm_per_s": -1.24}, "ground_state": {"method": "r²SCAN", "program": "dft", "energy_above_hull_meV_per_atom": 13, "magnetic_order": "none"}, "notes_on_the_results": {"notes": ["The parameters are for atoms at rest. Velocities are for the γ ray of 73 keV. The splitting has the sign of eQVzz, for the ground level's tabulated quadrupole moment Q of +751 mb (Stone, IAEA, INDC(NDS)-0833, 2021). A site's number counts its element's sites in the structure's order.", "At Ir1, a coarser mesh of k-points changes the quadrupole splitting by 0.04 mm/s.", "By Löwdin's projections in the DFT code, Ir1's d orbitals hold 8.14 electrons, and dxy + dx²−y² − (dxz + dyz)/2 − dz² is 0.00, with z along the axis of Vzz; Ir2's d orbitals hold 8.14 electrons, and dxy + dx²−y² − (dxz + dyz)/2 − dz² is 0.00, with z along the axis of Vzz; Ir3's d orbitals hold 8.30 electrons, and dxy + dx²−y² − (dxz + dyz)/2 − dz² is −0.02, with z along the axis of Vzz. These counts move charge from anions to cations, so they compare only between sites with like neighbours, and to about 0.03 electron. A positive imbalance makes Vzz more positive, but uneven p orbitals, which aren't counted, often outweigh it.", "The isomer shift is against Ir metal, from the density at the nucleus by a straight line that is fitted to the measured shifts of 7 sites. So few sites make the known error itself unsure, and five of them are complex ions, which we calculated in salts of our own choice."]}, "run_times": {"this_property": ["r²SCAN single point with electric field gradients (10 atoms, 2,888 k-points): 2.4 min on 4 vCPUs (Intel Xeon).", "r²SCAN single point with electric field gradients on a coarser k-mesh as a check (10 atoms, 1,350 k-points): 23 s on 4 vCPUs (Intel Xeon).", "r²SCAN single point (10 atoms, 676 k-points): 31 s on 4 vCPUs (AMD EPYC).", "Together these used 13 vCPU-minutes."]}}